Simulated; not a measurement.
{"formula": "AgZrF6", "space_group": "P-1", "property": "magnetic ordering temperature, exchange couplings and magnons", "method": {"name": "r²SCAN fit to collinear orders' energies, with a classical Monte Carlo", "program": "The DFT code and UppASD 6.0.2", "known_error": "Our tests had too few crystals with such spins to give its error."}, "notes": ["The couplings are from the energies of collinear orders, with the relaxed crystal held. 20 runs were made, in cells of up to 32 atoms. The k-meshes have 24 to 60 points.", "The magnons are from linear spin-wave theory without anisotropy.", "The Curie–Weiss temperature is much rougher than an ordering temperature, and can have the wrong sign where couplings compete.", "A coupling's neighbours are the number of such pairs that an atom of its first site has, on average.", "With the same couplings, quantum spins S would have mean-field and Curie–Weiss temperatures (S + 1)/S times as large as these classical ones.", "The remaining notes are on the crystal's structure and ground state.", "r²SCAN can choose the wrong magnetic order, or give one to a crystal that really has none."], "caution": "The crystal's structure or ground state is in some doubt; see the notes after the results.", "values": {"neel_temperature_K": null, "mean_field_temperature_K": 17, "curie_weiss_temperature_K": -18, "model_keeps_the_order": true, "magnon_bandwidth_meV": 9.5, "fastest_magnon_speed_km_per_s": 9.7, "slowest_magnon_speed_km_per_s": 0.66, "mean_spins_with_what_they_induce_μB": {"Ag": 1.0}, "chief_couplings": [{"pair": "Ag–Ag", "distance_Å": 5.25, "neighbours": 2, "spins": "opposed", "J_meV": 0.02}, {"pair": "Ag–Ag", "distance_Å": 5.29, "neighbours": 2, "spins": "opposed", "J_meV": -0.44}, {"pair": "Ag–Ag", "distance_Å": 5.38, "neighbours": 2, "spins": "parallel", "J_meV": 0.06}, {"pair": "Ag–Ag", "distance_Å": 5.76, "neighbours": 2, "spins": "parallel", "J_meV": -0.13}, {"pair": "Ag–Ag", "distance_Å": 5.93, "neighbours": 2, "spins": "opposed", "J_meV": 0.02}, {"pair": "Ag–Ag", "distance_Å": 6.14, "neighbours": 2, "spins": "parallel", "J_meV": 0.02}, {"pair": "Ag–Ag", "distance_Å": 7.75, "neighbours": 2, "spins": "opposed", "J_meV": -1.83}]}, "structure": {"cell": {"a": 5.294, "b": 5.248, "c": 5.757, "alpha": 64.97, "beta": 88.95, "gamma": 61.38}, "sites": [["Ag", "1a", 0, 0, 0], ["Zr", "1f", 0.5, 0, 0.5], ["F", "2i", 0.139, 0.1198, 0.2611], ["F", "2i", 0.2415, 0.1522, 0.7366], ["F", "2i", 0.4237, 0.4489, 0.2774]], "relaxed_in": "r²SCAN", "starting_structure": "a calculated one from the Alexandria database"}, "ground_state": {"method": "r²SCAN", "program": "dft", "energy_above_hull_meV_per_atom": 70, "magnetic_order": "antiferromagnetic"}, "notes_on_the_results": {"notes": ["They are fitted to E = −Σ J e·e over pairs of unit vectors, so a positive J favours parallel spins. There are 7 couplings, out to 7.7 Å, which take in those of longer bonds. The fit misses the energies by 0.01 meV per spin, where those energies span 4.7 meV per spin. Divalent silver is like divalent copper, for which KCuF₃ came out over four times too warm, and it has hardly been tested here.", "All of one atom's couplings add up to: Ag +4.36 meV. In such a sum each counts as positive where it favours this order. In the model, parallel spins lie 4.5 meV per spin above this order, with the structure held.", "In the model this order is stable against every small turn, so no spiral, canting or other order lies lower.", "In a classical Monte Carlo (UppASD) it orders at 7.3 K, against 17 K in mean field. In one direction the order has next to no stiffness, so the Monte Carlo's figure depends much on the shape of the sample that was simulated, and isn't given as a value.", "The remaining notes are on the crystal's structure and ground state.", "Learned potentials relaxed some other structures of this formula and put them higher, and DFT didn't calculate them, so one may still be lower.", "Without a U, the gap in r²SCAN of a compound with moments on an open d shell can be several times too narrow."]}, "run_times": {"this_property": ["r²SCAN single point, 20 runs (spin-polarised): from 7 s (16 atoms, 40 k-points) to 22 s (32 atoms, 24 k-points) on 16 vCPUs (AMD EPYC), summing to 3.7 min.", "UppASD, classical Heisenberg Monte Carlo temperature scan with the model's ground state and spin waves (2 spins and 14 couplings per cell, supercells of some thousands of spins): 18 s on 16 vCPUs (AMD EPYC).", "Together these used 63 vCPU-minutes."]}}